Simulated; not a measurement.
{"formula": "CsY2Ag3S5", "space_group": "Cmcm", "property": "relaxed structure and formation energy", "method": {"name": "r²SCAN", "program": "dft", "known_error": "On compounds other than oxides and halides in our tests, it missed measured formation enthalpies by 0.06 eV per atom and volumes by 1.6% on average. Its competing phases and elements may have used any of our builds. Put on one zero, their energies agreed within 0.13 meV per atom in nine of ten, but about one magnetic run in fifty ended in another state."}, "notes": ["A learned potential took the relaxation's first steps, and DFT finished it. No distortion of lower symmetry was looked for, except any that an order of spins or orbitals brings, so the crystal may be unstable against one.", "The hull is built from a list of measured and predicted phases of these elements, in the same method. Most of those were relaxed by a learned potential and then loosely by DFT, which in a few left the potential's cell as it was.", "In our tests the cohesive energies of 22 transition metals missed by 0.4 eV per atom on average, and a compound carries its elements' errors in proportion.", "A label such as Ag1 counts that element's sites, in the structure's order.", "The formation energy is relative to bcc Cs, fcc Ag, hcp Y (ferromagnetic in r²SCAN, unlike the real metal; the moments lower that metal by about 40 meV per Y atom) and orthorhombic S₈.", "Our list of phases has no other structure of this formula, so none was compared.", "r²SCAN puts Cu's and Ag's filled d levels too high, so such a compound's gap is typically 0.6 to 1.1 eV too narrow, and can close."], "structure": {"cell": {"a": 4.116, "b": 14.976, "c": 16.985}, "sites": [["Cs", "4c", 0, 0.0648, 0.25], ["Ag", "4c", 0, 0.35, 0.25], ["Ag", "8f", 0, 0.4211, 0.5485], ["Y", "8f", 0, 0.1953, 0.596], ["S", "4c", 0, 0.7518, 0.25], ["S", "8f", 0, 0.1818, 0.0667], ["S", "8f", 0, 0.4265, 0.1139]], "relaxed_in": "r²SCAN", "before_relaxation": {"source": "a guess, made by putting other elements into another crystal's structure, and relaxing or resizing it with learned potentials", "space_group": "Cmcm", "cell": {"a": 4.13, "b": 14.962, "c": 16.986}, "sites": [["Cs", "4c", 0, 0.0642, 0.25], ["Ag", "4c", 0, 0.3498, 0.25], ["Ag", "8f", 0, 0.4209, 0.55], ["Y", "8f", 0, 0.1954, 0.5961], ["S", "4c", 0, 0.7529, 0.25], ["S", "8f", 0, 0.1815, 0.0669], ["S", "8f", 0, 0.4257, 0.1133]]}}, "values": {"formation_energy_eV_per_atom": -1.415, "energy_above_hull_meV_per_atom": 0, "cohesive_energy_eV_per_atom": 4.35, "band_gap_eV": 2.01, "gap_is_direct": true, "least_direct_gap_eV": 2.01, "density_g_per_cm3": 5.04, "volume_Å3_per_atom": 23.79, "magnetic_order": "none", "dimensions_of_bonding": 3, "is_polar": false, "nearest_neighbours_Å": {"Ag–S": 2.53, "Y–S": 2.73, "Cs–S": 3.48}, "neighbours": {"Cs": "8 S (2 at 3.48, 2 at 3.57 and 4 at 3.72 Å)", "Ag1": "4 S (2 at 2.53 and 2 at 2.58 Å) and 4 Y at 3.40 Å [AgS₄ tetrahedron, angles 105 to 127°]", "Ag2": "4 S (1 at 2.54, 2 at 2.59 and 1 at 2.76 Å) and 1 Ag at 2.88 Å [AgS₄ tetrahedron, angles 98 to 119°]", "Y": "6 S (1 at 2.73, 3 at 2.77 and 2 at 2.81 Å) and 3 Ag (2 at 3.40 and 1 at 3.48 Å) [YS₆ octahedron, angles 83 to 96°]", "S1": "2 Ag at 2.53 Å, 2 Y at 2.73 Å and 2 Cs at 3.48 Å", "S2": "2 Ag at 2.59 Å, 3 Y (1 at 2.77 and 2 at 2.81 Å) and 1 Cs at 3.57 Å", "S3": "3 Ag (1 at 2.54, 1 at 2.58 and 1 at 2.76 Å), 2 Y at 2.77 Å and 2 Cs at 3.72 Å"}, "shortest_distances_of_other_pairs_Å": {"Cs–Ag": 3.82}, "lowest_mixture_of_other_formulas": [{"formula": "CsYAg2S3", "space_group": "P2_1/c", "share_of_atoms": 0.636, "formation_energy_eV_per_atom": -1.305, "structure_is_by_analogy": true}, {"formula": "YAgS2", "space_group": "Pnma", "share_of_atoms": 0.364, "formation_energy_eV_per_atom": -1.566, "structure_is_by_analogy": true}], "energy_above_that_mixture_meV_per_atom": -15}, "notes_on_the_results": {"notes": ["Through its 4 S, Ag1 shares edges with 4 Y, and corners with 6 Ag (Ag–S–Ag 109 to 152°). Through its 4 S, Ag2 shares edges with 1 Ag and 3 Y, and corners with 4 Ag (Ag–S–Ag 105 to 152°) and 4 Y. Through its 6 S, Y shares edges with 5 Ag and 4 Y, and corners with 4 Ag and 1 Y (Y–S–Y 146°). That count leaves out Cs.", "The relaxed crystal is itself among the listed phases, one built by analogy with a form of CsTb₂Ag₃Se₅.", "No moments survive from a start with parallel spins.", "The band gap is direct, at Γ."]}, "run_times": {"relaxation_and_ground_state": ["The learned potential PET-MAD, first guess at the structure, which DFT may not use (22 atoms): 12 s on 4 vCPUs (Intel Xeon).", "r²SCAN single point (22 atoms, 20 k-points, spin-polarised): 46 s on 4 vCPUs (Intel Xeon).", "r²SCAN single point (22 atoms, 80 k-points): 6 s on 16 vCPUs (AMD EPYC).", "r²SCAN relaxation (22 atoms, 20 k-points, 5 steps): 7 s on 16 vCPUs (AMD EPYC).", "r²SCAN single point with band energies (22 atoms, 20 k-points, bands at 60 k-points): 25 s on 16 vCPUs (Intel Xeon).", "r²SCAN single point with band energies (22 atoms, 20 k-points, bands at 5 k-points): 31 s on 4 vCPUs (Intel Xeon).", "Together these used 16 vCPU-minutes."]}}